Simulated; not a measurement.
{"formula": "Ti5SnSb2", "space_group": "I4/mcm", "property": "Mössbauer parameters", "of": {"nucleus": "119Sn"}, "method": {"name": "r²SCAN", "program": "dft", "known_error": "In our tests its isomer shifts missed 27 measured ones by 0.12 mm/s on average, and its splittings were typically a quarter off, and too large for tin(II)."}, "notes": ["The parameters are for atoms at rest. Velocities are for the γ ray of 23.87 keV. The splitting has the sign of eQVzz, for the excited level's tabulated quadrupole moment Q of −132 mb (Stone, IAEA, INDC(NDS)-0833, 2021).", "The hyperfine field rests on the calculated magnetic order, leaves out its orbital and dipolar parts, and isn't given as a value. At Sb in Pd₂MnSb it was 15% too large (Phys. Rev. C 13, OSTI 7362589).", "The isomer shift is against CaSnO₃ or SnO₂, from the density at the nucleus by a straight line that is fitted to the measured shifts of 27 sites. How well it ranks similar crystals hasn't been tested.", "Spin–orbit coupling is left out, which can move the gradients at and beside Sn and Sb. In our tests it moved some heavy elements' by next to nothing, and Bi's in Bi₂Se₃ by over half.", "The gradients are those of the magnetic state, whose order, uneven filling of the orbitals or slight distortion can give a site a gradient or an asymmetry that the structure's symmetry forbids."], "caution": "The crystal's structure or ground state is in some doubt; see the notes after the results.", "values": {"sites": {"Sn": {"isomer_shift_mm_per_s": 1.65, "quadrupole_splitting_mm_per_s": -0.98, "Vzz_1e21_V_per_m2": 11.8, "asymmetry": 0, "Vzz_axis": "along c (towards a neighbouring Sn)", "contact_hyperfine_field_T": null}}}, "structure": {"cell": {"a": 10.507, "c": 5.411}, "sites": [["Ti", "4b", 0, 0.5, 0.25], ["Ti", "16k", 0.0777, 0.2289, 0], ["Sn", "4a", 0, 0, 0.25], ["Sb", "8h", 0.1635, 0.6635, 0]], "relaxed_in": "r²SCAN", "starting_structure": "a calculated one, made by putting other elements into a structure from the Materials Project or the Crystallography Open Database and relaxing it with the learned potential PET-OMat"}, "ground_state": {"method": "r²SCAN", "program": "dft", "energy_above_hull_meV_per_atom": 0, "magnetic_order": "ferromagnetic", "kind_of_order_is_decided_in_this_method": false}, "notes_on_the_results": {"notes": ["At Sn the calculation gives a contact hyperfine field of −7.3 T, counted as positive along the crystal's net spin moment.", "By Löwdin's projections, Sn's valence shell holds 1.33 s and 3.29 p electrons, of which the p orbital along the axis of Vzz holds 0.90 electrons, and the two across it 1.19 each on average. These counts move charge from anions to cations, so they compare only between sites with like neighbours, and to about 0.03 electron. In our tests such counts followed large changes of a gradient, but not always those of about 10%. In a few test crystals an s electron was worth about +3.6 mm/s of shift, and a p electron −0.4.", "The remaining notes are on the crystal's structure and ground state.", "The magnetic order is undecided, since the lowest states are too close to rank with confidence. DFT often gives a metal weak moments that the real one lacks, so this one's may not be real."]}, "run_times": {"this_property": ["r²SCAN single point with electric field gradients, 2 runs (16 atoms, spin-polarised): 40 s (320 k-points) and 96 s (648 k-points) on 16 vCPUs (AMD EPYC).", "r²SCAN single point (16 atoms, 320 k-points, spin-polarised): 65 s on 16 vCPUs (AMD EPYC).", "Together these used 54 vCPU-minutes."]}}